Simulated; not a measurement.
{"formula": "La3Ni2Pd2Si4", "space_group": "Immm", "property": "orbital make-up of the electronic states", "method": {"name": "r²SCAN, with Löwdin's projections of the states", "program": "our DFT code", "known_error": "In our tests on 61 crystals, our DFT code and VASP agreed within 0.05 eV on a centre and 1 point on a share nine times in ten, but another choice of orbitals often changes a share by 10 to 60% of itself, and typically moves a centre by 0.1 eV, or by 0.3 for an early metal's d and 0.7 for a metal's p."}, "notes": ["Our DFT code projects the states on free atoms' orbitals, made orthogonal by Löwdin's method, and our own script averages over energy, so counts and shares are approximate.", "A shell's centre is the mean energy of the middle 80% of its filled states, over all its element's atoms, and its marks are the means around their 10% and 90% points. Its count includes its share of the bonds, so a formally empty shell has one too.", "Energies are from the Fermi level, and states are counted down to −12 eV, or −17 for La 5d and Si 3p. A shell may have gaps between its marks, so its centre is a mean and needn't be a level. Weight in a distant band can pull a mark far out, and the centre too.", "Densities of states are of both spins, and are converged to about 5%, except beside narrow peaks and in dips. Those at the Fermi level are averaged over about 0.1 eV, so beside a steep edge they take in its tail.", "The rest of the states lies in shells that aren't named, such as most elements' outer s, or in no orbital, as between the atoms. Most metals' empty p shells aren't projected on, so their neighbours' counts and shares take in part of that weight.", "The d shell of La is wide enough to take in part of the neighbours' states, so its weight in the filled states and at the Fermi level can be too high.", "The f shell of La is empty in the free atom, so its count is mixed in from other states, and its weight in the filled states and at the Fermi level depends much on the projection."], "structure": {"cell": {"a": 4.154, "b": 4.313, "c": 23.931}, "sites": [["La", "2a", 0, 0, 0], ["La", "4j", 0.5, 0, 0.145], ["Ni", "4j", 0.5, 0, 0.4026], ["Pd", "4i", 0, 0, 0.2481], ["Si", "4i", 0, 0, 0.4487], ["Si", "4j", 0.5, 0, 0.306]], "relaxed_in": "r²SCAN", "starting_structure": "a calculated one from the Open Quantum Materials Database"}, "values": {"filled_shells": {"La 5d": {"electrons_per_atom": 2.2, "centre_eV": -2.39, "lower_mark_eV": -7.2, "upper_mark_eV": -0.3}, "La 4f": {"electrons_per_atom": 0.2, "centre_eV": -1.72, "lower_mark_eV": -4.8, "upper_mark_eV": -0.2}, "Ni 3d": {"electrons_per_atom": 8.9, "centre_eV": -1.84, "lower_mark_eV": -2.8, "upper_mark_eV": -0.9}, "Pd 4d": {"electrons_per_atom": 9.2, "centre_eV": -3.77, "lower_mark_eV": -5.3, "upper_mark_eV": -2.0}, "Si 3p": {"electrons_per_atom": 3.0, "centre_eV": -2.76, "lower_mark_eV": -6.2, "upper_mark_eV": -0.4}}, "states_at_the_fermi_level_per_eV_per_atom": 0.64, "mean_states_per_eV_per_atom_in_ranges_from_the_fermi_level": {"−1.5 to 0 eV": 0.78, "−0.3 to 0 eV": 0.81, "0 to 0.3 eV": 0.63, "0 to 1.5 eV": 0.49}, "shares_at_the_fermi_level_percent": {"La 5d": 32, "Si 3p": 27, "Ni 3d": 17, "Pd 4d": 10, "La 4f": 3, "the rest": 10}, "states_at_the_fermi_level_per_eV_per_atom_of_its_element": {"La 5d": 0.76, "La 4f": 0.071, "Ni 3d": 0.59, "Pd 4d": 0.36, "Si 3p": 0.48}}, "ground_state": {"method": "r²SCAN", "program": "our DFT code", "energy_above_hull_meV_per_atom": 48, "magnetic_order": "none"}, "notes_on_the_results": {"notes": ["Within 1.5 eV of the Fermi level the density of states, per eV and atom and averaged over about 0.1 eV, is highest (1.19) at the lower end of that range. Within 1.5 eV of the Fermi level it is lowest (0.29) at the upper end of that range."]}, "run_times": {"this_property": ["Our DFT code, r²SCAN single point with density of states (11 atoms, 9×9×9 k-mesh, 16×16×16 k-mesh for the density of states): 63 s on 16 vCPUs (AMD EPYC)."]}}